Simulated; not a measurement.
{"formula": "PdAu6", "space_group": "P4/mmm", "property": "plasma frequency and Fermi velocity", "method": {"name": "r²SCAN", "program": "The DFT code and BoltzTraP2 26.3.1", "known_error": "In our tests on 28 metals, its plasma frequencies missed the measured ones by 13% in the median and were mostly too high, most of all in the magnets Fe and FeSn, at 1.7 and 2.6 times the measured."}, "notes": ["BoltzTraP2 interpolated the bands from 164 irreducible k-points. The sums over the Fermi surface are at 300 K, without spin–orbit coupling. The plasma frequency is Drude's, unscreened. All electrons are taken to have one mean free path λ, which isn't calculated. Correlations that make electrons heavier are left out."], "caution": "The crystal's structure or ground state is in some doubt; see the notes after the results.", "structure": {"cell": {"a": 3.994, "c": 8.097}, "sites": [["Pd", "1a", 0, 0, 0], ["Au", "1b", 0, 0, 0.5], ["Au", "1c", 0.5, 0.5, 0], ["Au", "4i", 0, 0.5, 0.2582]], "relaxed_in": "r²SCAN", "starting_structure": "a calculated one from the Alexandria database"}, "values": {"plasma_frequency_eV": 6.27, "rms_fermi_velocity_1e5_m_per_s": 10.1, "resistivity_times_mean_free_path_1e-16_ohm_m2": 13.1, "lowest_plasma_frequency_eV": 6.13, "highest_plasma_frequency_eV": 6.33, "resistivity_times_mean_free_path_along_best_axis_1e-16_ohm_m2": 13.1, "resistivity_times_mean_free_path_along_worst_axis_1e-16_ohm_m2": 13.2}, "ground_state": {"method": "r²SCAN", "program": "dft", "energy_above_hull_meV_per_atom": 51, "magnetic_order": "none"}, "notes_on_the_results": {"notes": ["The plasma frequency is 6.33 eV in the ab plane and 6.13 along c, with a root mean square of 6.27. On their own k-mesh, these sums have 0.27 states per eV and atom at the Fermi level.", "The resistivity times λ is 13.2 × 10⁻¹⁶ Ω m² in the ab plane and 13.1 along c, with a harmonic mean of 13.1.", "The remaining notes are on the crystal's structure and ground state.", "Another structure of this formula, one from Alexandria in space group R-3m, lies 26 meV per atom below the crystal."]}, "run_times": {"this_property": ["r²SCAN single point with band energies, 2 runs (7 atoms, 384 k-points): 21 s (bands at 65 k-points) and 24 s (bands at 164 k-points) on 4 vCPUs (Intel Xeon).", "r²SCAN single point with band energies (7 atoms, 384 k-points, bands at 320 k-points): 16 s on 16 vCPUs (Intel Xeon).", "BoltzTraP2, band interpolation and Boltzmann transport, 2 runs (7 atoms, 4 bands): 10 s (65 irreducible k-points) and 11 s (164 irreducible k-points) on 4 vCPUs (Intel Xeon).", "Together these used 8.7 vCPU-minutes."]}}